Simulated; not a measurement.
{"formula": "CeBr2Cl", "space_group": "P2_1/m", "property": "relaxed structure and formation energy", "method": {"name": "r²SCAN+U (U = 1 eV on Ce)", "program": "dft", "known_error": "On oxides and halides of Ce and uranium in our tests, it missed measured formation enthalpies by 0.04 eV per atom on average."}, "notes": ["A learned potential took the relaxation's first steps, and DFT finished it. No distortion of lower symmetry was looked for, except any that an order of spins or orbitals brings, so the crystal may be unstable against one.", "The hull is built from a list of measured and predicted phases of these elements, in the same method. Most of those were relaxed by a learned potential and then loosely by DFT, which in a few left the potential's cell as it was.", "The energies of the metals with a U, and of O₂, F₂ and Cl₂, each have a shift that is fitted to measured formation enthalpies.", "A label such as Br1 counts that element's sites, in the structure's order.", "The formation energy is relative to Ce's fitted energy, solid Br₂ and Cl₂'s fitted energy.", "Our list of phases has no other structure of this formula, so none was compared.", "In our tests on UO₂, CeO₂ and CeF₃, the gap in r²SCAN+U was about 1 to 3 eV too narrow (against the measured gaps in Chen and Kaltsoyannis, J. Phys. Chem. C 126, 11426, 2022; Lukens et al., Chemical Science, 2023; and Itoh et al., Journal of Luminescence, 2009).", "r²SCAN+U can choose the wrong magnetic order, or give one to a crystal that really has none."], "caution": "Some of these results are doubtful; see the notes after them.", "values": {"formation_energy_eV_per_atom": -2.406, "energy_above_hull_meV_per_atom": 0, "band_gap_eV": 1.94, "gap_is_direct": false, "least_direct_gap_eV": 1.96, "density_g_per_cm3": 4.72, "volume_Å3_per_atom": 29.5, "magnetic_order": "ferromagnetic", "kind_of_order_is_decided_in_this_method": false, "net_moment_μB_per_formula_unit": 1.0, "dimensions_of_bonding": 3, "is_polar": false, "nearest_neighbours_Å": {"Ce–Cl": 2.92, "Ce–Br": 3.07}, "neighbours": {"Ce": "3 Cl (2 at 2.92 and 1 at 2.99 Å) and 6 Br at 3.07 to 3.20 Å", "Br1": "3 Ce (2 at 3.08 and 1 at 3.20 Å)", "Br2": "3 Ce (2 at 3.07 and 1 at 3.19 Å)", "Cl": "3 Ce (2 at 2.92 and 1 at 2.99 Å)"}, "lowest_mixture_of_other_formulas": [{"formula": "CeBr3", "space_group": "P6_3/m", "share_of_atoms": 0.5, "formation_energy_eV_per_atom": -2.246, "structure_is_from": "the Materials Project"}, {"formula": "CeBrCl2", "space_group": "P2_1/m", "share_of_atoms": 0.5, "formation_energy_eV_per_atom": -2.565, "structure_is_from": "OQMD"}], "energy_above_that_mixture_meV_per_atom": -1}, "structure": {"cell": {"a": 7.665, "b": 4.393, "c": 7.854, "beta": 116.83}, "sites": [["Ce", "2e", 0.1632, 0.25, 0.3329], ["Br", "2e", 0.1216, 0.25, 0.9094], ["Br", "2e", 0.5757, 0.25, 0.7039], ["Cl", "2e", 0.8186, 0.25, 0.4144]], "relaxed_in": "r²SCAN+U (U = 1 eV on Ce)", "before_relaxation": {"source": "a calculated one from the Open Quantum Materials Database", "space_group": "P2_1/m", "cell": {"a": 7.723, "b": 4.444, "c": 7.872, "beta": 117.37}, "sites": [["Ce", "2e", 0.1624, 0.25, 0.3339], ["Br", "2e", 0.123, 0.25, 0.912], ["Br", "2e", 0.5771, 0.25, 0.7036], ["Cl", "2e", 0.8177, 0.25, 0.4111]]}}, "notes_on_the_results": {"notes": ["Another state ties with parallel spins, which are shown by convention.", "The lowest orders that were compared lie within 1 meV per magnetic atom of each other, so in this method the crystal would order only below about 10 K, if at all, unless other pairs of spins couple more strongly.", "Through its 6 Br and 3 Cl, Ce shares faces with 2 Ce, and edges with 6 Ce.", "The relaxed crystal is itself among the listed phases, one from OQMD.", "The magnetic order is undecided, since the lowest states are too close to rank with confidence.", "The gap depends on the order: in r²SCAN+U and on the same k-points, another state, with opposed spins and no net moment, has a gap that is 0.08 eV wider.", "Occupations of the f shells' natural orbitals, out of 1 for each spin, with U = 1 eV on Ce: Ce, majority 1.00, 0.02 × 4, 0.01 × 2 and minority 0.02 × 3, 0.01 × 3, 0.00.", "The electrons with a U may settle in several states, and this is the lowest that a search found in this cell. The orbitals with a U have less symmetry than the starting structure, and the atoms were free to follow. The moment on Ce is the spin alone, without the orbital moment, which opposes the spin and is usually larger.", "The band gap is indirect, from the zone-boundary point k = (0.5, 0, 0) to the zone-boundary point k = (0, 0.5, 0.5). Both edges of the gap belong to the majority spin. The least direct gap within one spin lies at the zone-boundary point k = (0, 0, 0.5). Here k is in the reciprocal axes of the conventional cell."]}, "run_times": {"relaxation_and_ground_state": ["The learned potential PET-MAD, first guess at the structure, which DFT may not use (8 atoms): 9 s on 4 vCPUs (AMD EPYC).", "r²SCAN+U single point, 16 runs: from 43 s (8 atoms, 24 k-points, spin-polarised, light settings) to 3.0 min (8 atoms, 45 k-points, spin-polarised) on 4 vCPUs (Intel Xeon), summing to 24 min.", "r²SCAN+U search for the lowest filling of the orbitals, 2 runs (8 atoms, 12 k-points, spin-polarised, light settings): 50 s to 4.5 min each on 4 vCPUs (Intel Xeon).", "r²SCAN+U relaxation, 4 runs (spin-polarised): from 73 s (8 atoms, 45 k-points, 6 steps) to 5.3 min (16 atoms, 90 k-points, 2 steps) on 16 vCPUs (Intel Xeon), summing to 11 min.", "r²SCAN+U single point with band energies, 2 runs (8 atoms, 180 k-points, spin-polarised): 2.1 min (bands at 37 k-points) and 2.4 min (bands at 96 k-points) on 16 vCPUs (Intel Xeon).", "Together these used 6.0 vCPU-hours."]}}